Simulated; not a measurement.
{"formula": "Cs2Rb2Sb2O5", "space_group": "Cm", "property": "refractive index and optical absorption", "method": {"name": "r²SCAN+rVV10 by independent particles, moved to HSE06's gap, without excitons, local fields, phonons or spin–orbit coupling", "program": "dft", "known_error": "In our tests on 54 crystals with direct gaps over 1.2 eV, it missed the refractive index measured below the gap by 3% on average, while Abbe numbers were about a quarter too high, and absorption near the edge was often only half the measured."}, "notes": ["If p, d or f levels of Sb form a band edge, spin–orbit coupling mixes them, which can brighten a weak or forbidden transition, though not one that parity forbids, and can shrink the spread between polarisations.", "The onsets share the error of HSE06's gap. In our tests on 31 oxides and halides of Zn, Cd, Ga, In, Ge, Sn or Sb, HSE06's gap was nearly always narrower than the measured one, by 0.55 eV on average.", "The remaining notes are on the crystal's structure and ground state.", "The gap in r²SCAN+rVV10 is typically 20 to 30% too narrow, by our tests."], "values": {"refractive_index_at_long_wavelengths": 1.81, "electronic_permittivity": 3.27, "refractive_index_at_589_nm": 1.86, "refractive_index_at_589_nm_by_polarisation": {"at 20° from a": 1.81, "along b": 1.88, "at 29° from c": 1.89}, "birefringence_at_long_wavelengths": 0.061, "birefringence_at_589_nm": 0.075, "abbe_number": 20, "onset_of_direct_absorption_at_1_per_μm_eV": 3.94, "onset_above_band_gap_eV": 0.03, "onset_of_direct_absorption_at_10_per_μm_eV": 4.06, "direct_absorption_at_589_nm_per_μm": 0, "efficiency_of_an_ideal_solar_cell_0.5_μm_thick_by_direct_absorption_percent": 0.1}, "structure": {"cell": {"a": 10.288, "b": 6.754, "c": 7.919, "beta": 98.64}, "sites": [["Cs", "2a", 0, 0, 0], ["Cs", "2a", 0.3271, 0, 0.3535], ["Rb", "2a", -0.0003, 0, 0.5105], ["Rb", "2a", 0.6593, 0, 0.6508], ["Sb", "2a", 0.3585, 0, 0.8433], ["Sb", "2a", 0.6574, 0, 0.1919], ["O", "2a", 0.5468, 0, 0.9611], ["O", "4b", 0.0834, 0.2827, 0.2993], ["O", "4b", 0.3773, 0.2193, 0.6962]], "relaxed_in": "r²SCAN+rVV10", "starting_structure": "a calculated one from the Open Quantum Materials Database"}, "ground_state": {"method": "r²SCAN+rVV10", "program": "dft", "energy_above_hull_meV_per_atom": 14, "magnetic_order": "none"}, "notes_on_the_results": {"notes": ["Every transition is moved up by 0.76 eV, which makes the least direct gap 3.91 eV, as in HSE06. That is also its band gap.", "The transition across r²SCAN+rVV10's least direct gap, at Γ, is weak: its Kane energy 2|p|²/m is 0.60 eV, as a mean over polarisations. The first transition at that point whose mean Kane energy is 1 eV or more lies 1.69 eV higher.", "Some polarisation reaches 1 per μm at 3.91 eV, and at 4.01 eV all of them do, a spread of 0.10 eV. The first polarisation lies at 21° from c and the last at 18° from a, 84° apart.", "Up to 11 eV, the mean ε₂, smoothed by 0.1 eV, has peaks of 2.2 at 4.4 eV, 2.1 at 5.3 eV, 2.7 at 7.4 eV and 3.4 at 8.4 eV."]}, "run_times": {"this_property": ["HSE06 single point with band energies (11 atoms, 18 k-points, bands at 6 k-points): 12 s on 16 vCPUs (AMD EPYC).", "r²SCAN+rVV10 single point with independent-particle optics (11 atoms, 72 k-points, 36-point k-mesh for the optics, 98 bands, k·p interpolation between the k-points): 33 s on 4 vCPUs (AMD EPYC).", "r²SCAN+rVV10 single point with independent-particle optics (11 atoms, 72 k-points, 1 k-point for the optics, 23 empty bands): 30 s on 4 vCPUs (AMD EPYC).", "Together these used 7.4 vCPU-minutes."]}}